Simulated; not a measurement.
{"formula": "BaSn2IF5", "space_group": "Pmma", "property": "orbital make-up of the electronic states", "method": {"name": "r²SCAN, with Löwdin's projections of the states", "program": "our DFT code", "known_error": "In our tests on 61 crystals, our DFT code and VASP agreed within 0.05 eV on a centre and 1 point on a share nine times in ten, but another choice of orbitals often changes a share by 10 to 60% of itself, and typically moves a centre by 0.1 eV, or by 0.3 for an early metal's d and 0.7 for a metal's p."}, "notes": ["Our DFT code projects the states on free atoms' orbitals, made orthogonal by Löwdin's method, and our own script averages over energy, so counts and shares are approximate.", "A shell's centre is the mean energy of the middle 80% of its filled states, over all its element's atoms, and its marks are the means around their 10% and 90% points. Its count includes its share of the bonds, so a formally empty shell has one too.", "What a shell has below the lowest energy that is counted, as in the 2s bands of N, O and F, is left out, so its count can be short.", "Energies are from the valence-band top, and states are counted down to −12 eV, or −17 for Ba 5p and Sn 5s. A shell may have gaps between its marks, so its centre is a mean and needn't be a level. Weight in a distant band can pull a mark far out, and the centre too.", "The shares of the highest filled and the lowest empty state are means over any states that are degenerate with them. Those within 0.3 eV can differ, since a flatter band nearby can outweigh that state.", "The rest of the states lies in shells that aren't named, such as most elements' outer s, or in no orbital, as between the atoms. Most metals' empty p shells aren't projected on, so their neighbours' counts and shares take in part of that weight.", "The empty d shell of Ba is projected on for the shares, and not for the counts.", "The d shell of Ba is wide enough to take in part of the neighbours' states, so its weight in the filled states can be too high.", "These states are calculated without spin–orbit coupling, which would split Ba 5p, I 5p and Sn 5p.", "The remaining notes are on the crystal's structure and ground state.", "The gap of a halide in r²SCAN is typically 25 to 35% too narrow, by our tests.", "With spin–orbit coupling a gap in r²SCAN is usually too narrow, so it needn't be nearer the real one than the gap without."], "values": {"filled_shells": {"Ba 5p": {"electrons_per_atom": 5.9, "centre_eV": -11.63, "lower_mark_eV": -11.8, "upper_mark_eV": -10.2}, "Sn 5s": {"electrons_per_atom": 1.8, "centre_eV": -4.2, "lower_mark_eV": -7.8, "upper_mark_eV": -0.7}, "Sn 5p": {"electrons_per_atom": 1.0, "centre_eV": -3.99, "lower_mark_eV": -7.3, "upper_mark_eV": -1.2}, "I 5p": {"electrons_per_atom": 5.5, "centre_eV": -1.2, "lower_mark_eV": -2.8, "upper_mark_eV": -0.4}, "F 2p": {"electrons_per_atom": 5.7, "centre_eV": -4.72, "lower_mark_eV": -6.5, "upper_mark_eV": -3.5}}, "shares_within_0.3_eV_of_the_valence_band_top_percent": {"I 5p": 63, "Sn 5s": 24, "F 2p": 8, "Sn 5p": 3, "the rest": 1}, "shares_within_0.3_eV_of_the_conduction_band_bottom_percent": {"Sn 5p": 73, "F 2p": 6, "Sn 5s": 3, "I 5p": 1, "Ba 5d": 1, "the rest": 16}, "shares_of_the_highest_filled_state_percent": {"I 5p": 56, "Sn 5s": 30, "F 2p": 10, "Sn 5p": 2, "the rest": 1}, "shares_of_the_lowest_empty_state_percent": {"Sn 5p": 72, "F 2p": 4, "Sn 5s": 3, "Ba 5d": 1, "the rest": 20}}, "structure": {"cell": {"a": 9.259, "b": 4.251, "c": 9.384}, "sites": [["Ba", "2e", 0.25, 0, 0.0307], ["Sn", "4j", 0.0386, 0.5, 0.7084], ["I", "2e", 0.25, 0, 0.4233], ["F", "2f", 0.25, 0.5, 0.8372], ["F", "4i", 0.0597, 0, 0.8096], ["F", "4j", 0.0975, 0.5, 0.1159]], "relaxed_in": "r²SCAN", "starting_structure": "a calculated one from the Open Quantum Materials Database"}, "ground_state": {"method": "r²SCAN", "program": "our DFT code", "energy_above_hull_meV_per_atom": 0, "magnetic_order": "none"}, "notes_on_the_results": {"notes": ["The highest energy at which Ba 5p holds most of the states is −11.41 eV, with no empty range between that and the next filled states."]}, "run_times": {"this_property": ["Our DFT code, r²SCAN single point with density of states, 2 runs (18 atoms, 54 k-points, 468-point k-mesh for the density of states): 28 to 32 s each on 16 vCPUs (AMD EPYC).", "Of these, the runs added for the analysis of the shells (methods run: r²SCAN) used 7.5 vCPU-minutes.", "Of these, the runs added for the analysis of the band edges (methods run: r²SCAN) used 8.5 vCPU-minutes.", "A calculation may also rest on runs that weren't added for it."]}}